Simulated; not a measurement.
{"formula": "SnGeS4", "space_group": "C2/m", "property": "Bader charges", "method": {"name": "r²SCAN+rVV10, with Bader's analysis of the density", "program": "our DFT code", "known_error": "In our tests on over 100 crystals, our DFT code's and VASP's mean charges of an element differed by 0.01 e in the median, and by about 0.3 e at most, in perchlorates, where our DFT code's match a calculation with all the electrons."}, "notes": ["A Bader charge is not an oxidation state: in a salt it's usually smaller, and in an alloy it also counts how the atoms share the space.", "Our own script averages the atoms' charges, and gives any maximum of the density on a bond between two like atoms of a non-metal or metalloid to those atoms.", "The values leave out spin–orbit coupling.", "The remaining notes are on the crystal's structure and ground state.", "The gap in r²SCAN+rVV10 is typically 20 to 30% too narrow, by our tests."], "values": {"mean_charges_e": {"Sn": 1.7, "Ge": 1.41, "S": -0.78}, "mean_basin_volumes_Å3": {"Sn": 14.0, "Ge": 11.1, "S": 25.9}}, "structure": {"cell": {"a": 13.378, "b": 3.539, "c": 6.142, "beta": 117.66}, "sites": [["Sn", "2a", 0, 0, 0], ["Ge", "2d", 0, 0.5, 0.5], ["S", "4i", 0.119, 0, 0.467], ["S", "4i", 0.3789, 0, 0.0609]], "relaxed_in": "r²SCAN+rVV10", "starting_structure": "a calculated one from the Alexandria database"}, "ground_state": {"method": "r²SCAN+rVV10", "program": "our DFT code", "energy_above_hull_meV_per_atom": 82, "magnetic_order": "none"}, "run_times": {"this_property": ["Our DFT code, r²SCAN+rVV10 single point with Bader charges (6 atoms, 288 k-points): 14 s on 4 vCPUs (AMD EPYC)."]}}